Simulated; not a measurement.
{"formula": "Cs3PbGe2Br9", "space_group": "P-3m1", "property": "electric field gradients and quadrupole couplings", "method": {"name": "r²SCAN+rVV10", "program": "dft", "known_error": "In our tests on 74 crystals, 83 quadrupole couplings of various elements lay typically 10% from the measured ones, and within 25% four times in five, though small ones can be far off."}, "notes": ["The gradients are for atoms at rest. Vzz is the tensor's principal value of largest size. A coupling is the size of eQVzz/h, for the isotope's tabulated quadrupole moment Q (Stone, IAEA, INDC(NDS)-0833, 2021). A site's number counts its element's sites in the structure's order.", "Spin–orbit coupling is left out, which can move the gradients at and beside Pb. In our tests it moved some heavy elements' by next to nothing, and Bi's in Bi₂Se₃ by over half.", "We haven't compared a gradient at Pb with measurement, so the known error doesn't cover it.", "The remaining notes are on the crystal's structure and ground state.", "The ground state's two gaps alone don't show whether spin–orbit coupling has inverted the bands.", "Without spin–orbit coupling, the gap in r²SCAN+rVV10 of a compound of Pb, Bi or Po can be far wider than the real one, as it is in PbTe and Bi₂Te₃.", "With spin–orbit coupling a gap in r²SCAN+rVV10 is usually too narrow, unless the bands are inverted, so it needn't be nearer the real one than the gap without."], "structure": {"cell": {"a": 7.94, "c": 9.739}, "sites": [["Cs", "1a", 0, 0, 0], ["Cs", "2d", "1/3", "2/3", 0.3289], ["Pb", "1b", 0, 0, 0.5], ["Ge", "2d", "1/3", "2/3", 0.8425], ["Br", "3e", 0.5, 0, 0], ["Br", "6i", 0.1732, 0.8268, 0.6761]], "relaxed_in": "r²SCAN+rVV10", "starting_structure": "a calculated one from the Alexandria database"}, "values": {"sites": {"Cs1": {"Vzz_1e21_V_per_m2": 0.46, "asymmetry": 0.0, "isotope": "133Cs", "quadrupole_coupling_size_MHz": 0.038, "highest_NQR_line_MHz": 0.008}, "Cs2": {"Vzz_1e21_V_per_m2": -0.141, "asymmetry": 0.0, "isotope": "133Cs", "quadrupole_coupling_size_MHz": 0.012, "highest_NQR_line_MHz": 0.003}, "Pb": {"Vzz_1e21_V_per_m2": -0.72, "asymmetry": 0.0}, "Ge": {"Vzz_1e21_V_per_m2": 0.021, "asymmetry": 0.0, "isotope": "73Ge", "quadrupole_coupling_size_MHz": 0.098, "highest_NQR_line_MHz": 0.016}, "Br1": {"Vzz_1e21_V_per_m2": 28.5, "asymmetry": 0.01, "Vzz_axis": "towards a neighbouring Ge", "isotope": "79Br", "quadrupole_coupling_size_MHz": 213, "highest_NQR_line_MHz": 106}, "Br2": {"Vzz_1e21_V_per_m2": 25.1, "asymmetry": 0.01, "Vzz_axis": "along its bonds to Ge and Pb", "isotope": "79Br", "quadrupole_coupling_size_MHz": 187, "highest_NQR_line_MHz": 93.6}}}, "ground_state": {"method": "r²SCAN+rVV10", "program": "dft", "energy_above_hull_meV_per_atom": 18, "magnetic_order": "none"}, "notes_on_the_results": {"notes": ["By Löwdin's projections, Br1's p orbital along the axis of Vzz holds 1.58 electrons, and the two across it 1.88 each on average; Br2's p orbital along the axis of Vzz holds 1.61 electrons, and the two across it 1.88 each on average. These counts move charge from anions to cations, so they compare only between sites with like neighbours, and to about 0.03 electron. In our tests such counts followed large changes of a gradient, but not always those of about 10%."]}, "run_times": {"this_property": ["r²SCAN+rVV10 single point with electric field gradients (15 atoms, 100 k-points): 14 s on 16 vCPUs (Intel Xeon).", "r²SCAN+rVV10 single point (15 atoms, 100 k-points): 15 s on 16 vCPUs (Intel Xeon).", "Together these used 7.7 vCPU-minutes."]}}